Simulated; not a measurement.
{"formula": "Sr3Ag4Sn2", "space_group": "C2/m", "property": "Mössbauer parameters", "of": {"nucleus": "119Sn"}, "method": {"name": "r²SCAN", "program": "dft", "known_error": "In our tests its isomer shifts missed 27 measured ones by 0.12 mm/s on average, and its splittings were typically a quarter off, and too large for tin(II)."}, "notes": ["The parameters are for atoms at rest. Velocities are for the γ ray of 23.87 keV. The splitting has the sign of eQVzz, for the excited level's tabulated quadrupole moment Q of −132 mb (Stone, IAEA, INDC(NDS)-0833, 2021).", "The isomer shift is against CaSnO₃ or SnO₂, from the density at the nucleus by a straight line that is fitted to the measured shifts of 27 sites. How well it ranks similar crystals hasn't been tested.", "Spin–orbit coupling is left out, which can move the gradients at and beside Sn. In our tests it moved some heavy elements' by next to nothing, and Bi's in Bi₂Se₃ by over half."], "structure": {"cell": {"a": 11.594, "b": 4.874, "c": 9.373, "beta": 110.79}, "sites": [["Sr", "2a", 0, 0, 0], ["Sr", "4i", 0.3544, 0, 0.3113], ["Ag", "4i", 0.0984, 0, 0.4262], ["Ag", "4i", 0.2776, 0, 0.9408], ["Sn", "4i", 0.3549, 0, 0.6882]], "relaxed_in": "r²SCAN", "starting_structure": "a calculated one from the Alexandria database"}, "values": {"sites": {"Sn": {"isomer_shift_mm_per_s": 1.99, "quadrupole_splitting_mm_per_s": -1.12, "Vzz_1e21_V_per_m2": 13.1, "asymmetry": 0.39, "Vzz_axis": "at 80° to its shortest bond (to Ag)"}}}, "ground_state": {"method": "r²SCAN", "program": "dft", "energy_above_hull_meV_per_atom": 68, "magnetic_order": "none"}, "notes_on_the_results": {"notes": ["By Löwdin's projections, Sn's valence shell holds 1.44 s and 3.27 p electrons, of which the p orbital along the axis of Vzz holds 1.00 electrons, and the two across it 1.13 each on average. These counts move charge from anions to cations, so they compare only between sites with like neighbours, and to about 0.03 electron. In our tests an imbalance of under 0.2 electron followed the gradient poorly. In a few test crystals an s electron was worth about +3.6 mm/s of shift, and a p electron −0.4."]}, "run_times": {"this_property": ["r²SCAN single point with electric field gradients, 2 runs (9 atoms): 24 s (1,728 k-points) and 24 s (810 k-points) on 16 vCPUs (AMD EPYC).", "r²SCAN single point (9 atoms, 400 k-points): 25 s on 16 vCPUs (AMD EPYC).", "Together these used 19 vCPU-minutes."]}}